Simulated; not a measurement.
{"formula": "PbHfO3", "space_group": "Pbam", "property": "relaxed structure and ground state", "method": {"name": "PBE", "program": "dft", "in_general": "The crystal is relaxed with density functional theory in a plane-wave PAW code, using PBE, a GGA functional, with spin. DFT starts from a learned potential's guess (PET-MAD or PET-OMat) where that lies near the starting structure, and from the starting structure too where the guess goes far. A few collinear magnetic orders are tried wherever a moment survives, and the relaxation keeps the starting symmetry unless such an order lowers it. All this is at 0 K, for perfectly ordered crystals, without zero-point energy, spin–orbit coupling, a Hubbard U or long-range dispersion forces.", "caveats": ["Spin–orbit coupling, which is left out, may narrow this gap. In our tests on 186 insulators with lead, pooled over methods from PBE and r²SCAN to hybrids and G₀W₀, it took 0.3 eV off the gap in the median, and up to 1.4."]}, "values": {"volume_Å3_per_atom": 14.46, "density_g_per_cm3": 9.96, "formation_energy_eV_per_atom": -2.504, "band_gap_eV": 2.78, "least_direct_gap_eV": 2.78, "magnetic_order": "none"}, "structure": {"cell": {"a": 5.926, "b": 11.818, "c": 8.26}, "sites": [["Pb", "4g", 0.2054, 0.1305, 0], ["Pb", "4h", 0.1991, 0.1251, 0.5], ["Hf", "8i", 0.2409, 0.3763, 0.2503], ["O", "4e", 0, 0, 0.2915], ["O", "4f", 0, 0.5, 0.2693], ["O", "4g", 0.2082, 0.9018, 0], ["O", "4h", 0.2293, 0.8462, 0.5], ["O", "8i", 0.0261, 0.2405, 0.2219]], "relaxed_in": "PBE", "starting_structure": "a measured one from the Crystallography Open Database", "before_relaxation": {"space_group": "Pbam", "cell": {"a": 5.84, "b": 11.706, "c": 8.175}, "sites": [["Pb", "4g", 0.2072, 0.1298, 0], ["Pb", "4h", 0.2114, 0.1232, 0.5], ["Hf", "8i", 0.2421, 0.3745, 0.2545], ["O", "4e", 0, 0, 0.2932], ["O", "4f", 0, 0.5, 0.265], ["O", "4g", 0.1996, 0.9017, 0], ["O", "4h", 0.2329, 0.8439, 0.5], ["O", "8i", 0.028, 0.241, 0.219]]}}, "measured": ["Measured at an unlisted temperature: a = 5.840 Å, b = 11.706 Å and c = 8.175 Å (Philosophical Magazine, Part A 79, 847, 1999; COD 1521291). The relaxed volume is 3.5% larger. In the measured cell, the relaxed fractional coordinates put every atom within 0.08 Å of its measured place."], "notes_on_the_results": {"notes": ["Relaxed PbHfO₃: space group Pbam, 40 atoms in the primitive cell, 14.46 Å³ per atom, 9.96 g/cm³", "Neighbours: Pb1 has 4 O (1 at 2.48, 2 at 2.49 and 1 at 2.70 Å) [PbO₄, all to one side, with angles of 70, 81, 95 and 122°; 4 more O at 3.05 to 3.11 Å]. Pb2 has 8 O at 2.56 to 3.00 Å [3 more O at 3.30 to 3.40 Å]. Hf has 6 O at 2.05 to 2.19 Å [HfO₆ octahedron, angles 83 to 98°]. O1, O3 and O4 have 2 Hf at 2.10 to 2.15 Å (157 to 162° apart) and 2 Pb at 2.48 to 2.70 Å. O2 has 2 Hf at 2.05 Å (171° apart) and 2 Pb at 3.00 Å. O5 has 2 Hf at 2.06 and 2.19 Å (162° apart) and 2 Pb at 2.49 and 2.86 Å. The shortest Pb–Hf distance is 3.41 Å and Pb–Pb 3.78 Å.", "Formation energy: −2.504 eV per atom, from fcc Pb (space group Fm-3m), hcp Hf (space group P6_3/mmc) and O₂ molecules.", "Magnetism: no moments survive from a start with parallel spins.", "Band gap (PBE): 2.78 eV, direct, at Γ. Spin–orbit coupling, which is left out, may narrow this gap. In our tests on 186 insulators with lead, pooled over methods from PBE and r²SCAN to hybrids and G₀W₀, it took 0.3 eV off the gap in the median, and up to 1.4."]}, "run_times": {"this_calculation": ["The learned potential PET-MAD, first guess at the structure, which DFT may not use (40 atoms): 22 s on 4 vCPUs (AMD EPYC).", "PBE single point (40 atoms, 16 k-points, spin-polarised): 74 s on 4 vCPUs (AMD EPYC).", "PBE single point (40 atoms, 80 k-points): 13 s on 16 vCPUs (AMD EPYC).", "PBE relaxation (40 atoms, 16 k-points, 7 steps): 65 s on 16 vCPUs (AMD EPYC).", "PBE single point with band energies, 2 runs (40 atoms, 16 k-points): 11 s (bands at 14 k-points) and 52 s (bands at 42 k-points) on 16 vCPUs.", "PBE single point with band energies (40 atoms, 16 k-points, bands at 6 k-points): 32 s on 4 vCPUs (AMD EPYC).", "Together these used 46 vCPU-minutes."]}}